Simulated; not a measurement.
{"formula": "K2Be3SiAs4", "space_group": "C222", "property": "band gap under pressure", "method": {"name": "r²SCAN, from cells of slightly less and more volume with the shape and atoms relaxed, at 0 K", "program": "dft", "known_error": "In our tests of r²SCAN on nine mostly stiff crystals without moments, the gap's dE/d ln V was on average 1.0 eV from the measured one and its dE/dP 7 meV per GPa, though a soft crystal's error per GPa can be many times that."}, "notes": ["The remaining notes are on the crystal's structure and ground state.", "The gap in r²SCAN is typically 20 to 30% too narrow, by our tests."], "structure": {"cell": {"a": 5.342, "b": 14.302, "c": 5.344}, "sites": [["K", "4k", 0.25, 0.25, 0.2538], ["Be", "2a", 0, 0, 0], ["Be", "2b", 0, 0.5, 0], ["Be", "2c", 0.5, 0, 0.5], ["Si", "2d", 0, 0, 0.5], ["As", "8l", 0.2484, 0.4027, 0.752]], "relaxed_in": "r²SCAN", "starting_structure": "a calculated one, made by putting other elements into a structure from the Materials Project or the Crystallography Open Database and relaxing it with the learned potential PET-OMat"}, "values": {"gap_slope_with_pressure_meV_per_GPa": 35.1, "gap_slope_with_log_volume_eV": -1.37, "least_direct_gap_slope_with_log_volume_eV": -1.37, "hydrostatic_bulk_modulus_GPa": 39.2}, "ground_state": {"method": "r²SCAN", "program": "dft", "energy_above_hull_meV_per_atom": 2, "band_gap_eV": 1.23, "magnetic_order": "none"}, "notes_on_the_results": {"notes": ["With 2% less and more volume (steps of 0.02 in ln V), and the shape and atoms relaxed, the pressure changes by +0.82 and −0.75 GPa, which is a bulk modulus of 39.2 GPa. Each 1% of volume changes a by 0.23%, b by 0.53% and c by 0.24%.", "The r²SCAN gap changes by +27 meV when squeezed and by −28 meV when stretched, so dE/d ln V is −1.37 eV and dE/dP is 35.1 meV per GPa.", "The gap stays direct, so the least direct gap has nearly the same slope."]}, "run_times": {"this_property": ["r²SCAN relaxation in a fixed cell, 6 runs (10 atoms, 200 k-points): from 8 s (1 step) to 23 s (3 steps) on 16 vCPUs (Intel Xeon), summing to 89 s.", "r²SCAN single point with band energies, 3 runs (10 atoms, 75 k-points, bands at 47 k-points): 20 to 40 s each on 4 vCPUs (Intel Xeon), summing to 81 s.", "Together these used 29 vCPU-minutes."]}}